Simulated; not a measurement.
{"formula": "Ag2InSn2", "space_group": "P-1", "property": "band gap", "method": {"name": "HSE06, without phonons or spin–orbit coupling", "program": "dft", "known_error": "In our tests HSE06 closed several narrow gaps, of up to 0.3 eV, and an optical one of 0.75 eV. A zero can also be false where the real crystal has a lower symmetry."}, "notes": ["The remaining notes are on the crystal's structure and ground state.", "r²SCAN puts grey tin, the reference for Sn, about 0.1 eV per atom too far below white tin, the metal (against the real difference in Mehl et al., arXiv:2010.07168). So a metal's formation energy can be about 0.1 eV too high for each Sn atom, as our fit to measured intermetallics also finds, with a wide scatter. That changes its energy above the hull only where elemental Sn is a competing phase."], "values": {"band_gap_eV": 0.0, "band_gap_with_spin_orbit_eV": null}, "structure": {"cell": {"a": 4.966, "b": 7.447, "c": 7.718, "alpha": 66.83, "beta": 67.31, "gamma": 70.2}, "sites": [["Ag", "2i", 0.2458, 0.4176, 0.0756], ["Ag", "2i", 0.25, 0.0063, 0.3136], ["In", "2i", 0.3413, 0.7906, 0.6892], ["Sn", "2i", 0.171, 0.1687, 0.8986], ["Sn", "2i", 0.2474, 0.605, 0.3541]], "relaxed_in": "r²SCAN", "starting_structure": "a calculated one from the Alexandria database"}, "ground_state": {"method": "r²SCAN", "program": "dft", "energy_above_hull_meV_per_atom": 127, "band_gap_eV": 0.0, "band_gap_with_spin_orbit_eV": 0.0, "magnetic_order": "none"}, "notes_on_the_results": {"notes": ["HSE06 with spin–orbit coupling wasn't run, since so plain a metal would have no gap with it either."]}, "run_times": {"this_property": ["HSE06 single point with band energies (10 atoms, 90 k-points, bands at 12 k-points): 51 s on 32 vCPUs (Intel Xeon)."]}}